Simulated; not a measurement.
{"formula": "Ba3CaZn2", "space_group": "P4mm", "property": "surface energy and work function", "of": {"face": "(1 0 1)", "terminations": ["Zn, with Ba at 1.28 Å beneath it as cut", "Zn, with BaCa at 1.42 Å beneath it as cut"]}, "method": {"name": "r²SCAN on a slab", "program": "dft", "known_error": "In our r²SCAN tests on four faces of Fe and Ni, work functions were 0.25 to 1.0 eV too low, and Fe's mean surface energy matched measurement; other magnets' are untested."}, "notes": ["The slab was started in the crystal's magnetic order, and no other was tried at the face.", "The surface stress is rough: in our test on one face of a metal, it went from 0.8 to 1.9 N/m with the mesh and the thickness.", "Layers, chains or molecules can stay where the learned potential left them, with forces under the limit, so the outer atoms' moves are unsure.", "The cut parts a slightly buckled plane of atoms, and a face that ends in the whole plane can have very different values.", "The slab's two sides differ, so its energy and stress are their means, and any pair of numbers is in the order of the terminations.", "The slab is bare and stoichiometric. A learned potential (PET-OMat) chose its cut and starting positions, from which r²SCAN relaxed it, with its middle held. A reconstruction may have been missed, and no other thickness was tried."], "caution": "The crystal's structure or ground state is in some doubt; see the notes after the results.", "structure": {"cell": {"a": 4.046, "c": 14.718}, "sites": [["Ba", "1a", 0, 0, 0], ["Ba", "1a", 0, 0, 0.2636], ["Ba", "1b", 0.5, 0.5, 0.5285], ["Ca", "1b", 0.5, 0.5, 0.7743], ["Zn", "1a", 0, 0, 0.6709], ["Zn", "1b", 0.5, 0.5, 0.1316]], "relaxed_in": "r²SCAN", "starting_structure": "a calculated one from the Open Quantum Materials Database", "slab": {"atoms": 18, "thickness_A": 11.7, "surface_cell": {"a": 4.05, "b": 15.26, "gamma": 90.0}}}, "values": {"mean_surface_energy_J_per_m2": 0.53, "work_function_eV": [2.77, 3.02], "mean_tensile_surface_stress_averaged_over_directions_N_per_m": 0.1, "outer_atoms_move_out_from_slab_middle_A": [{"Zn": -0.7}, {"Zn": -0.23}]}, "ground_state": {"method": "r²SCAN", "program": "dft", "energy_above_hull_meV_per_atom": 25, "magnetic_order": "ferromagnetic", "kind_of_order_is_decided_in_this_method": false}, "notes_on_the_results": {"notes": ["The cut breaks 9.7 Ba–Zn (3.46 to 3.55 Å), 4.9 Ba–Ba (4.05 Å), 3.2 Ba–Ca (4.38 Å), 3.2 Ca–Zn (3.24 Å) and 1.6 Ca–Ca (4.05 Å) bonds per nm², for the two new faces together.", "Another cut of this face gives 0.54 J/m², as the mean of its two sides.", "The remaining notes are on the crystal's structure and ground state.", "The magnetic order is undecided, since a rougher run with opposed spins, which are slight within the atomic spheres, ended near or below parallel spins and wasn't followed up. DFT often gives a metal weak moments that the real one lacks, so this one's may not be real."]}, "run_times": {"this_property": ["The learned potential PET-OMat, first guess at the structure, which DFT may not use (6 atoms): 12 s on 4 vCPUs (AMD EPYC).", "The learned potential PET-OMat, screening and relaxations of candidate slabs, 3 runs (at most 96 atoms): from 29 s (1 face) to 2.0 min (14 faces) on 16 vCPUs (Intel Xeon), summing to 3.4 min.", "r²SCAN relaxation in a fixed cell, 5 runs (spin-polarised, cell with vacuum): from 39 s (6 atoms, 81 k-points, 4 steps) to 16 min (36 atoms, 18 k-points, 4 steps) on 16 vCPUs (Intel Xeon), summing to 44 min.", "r²SCAN single point (6 atoms, 196 k-points, spin-polarised, cell with vacuum): 1.9 min on 4 vCPUs (Intel Xeon).", "r²SCAN single point, 8 runs (spin-polarised): from 83 s (6 atoms, 980 k-points) to 28 min (36 atoms, 28 k-points, cell with vacuum) on 16 vCPUs (Intel Xeon), summing to 65 min.", "Together these used 30 vCPU-hours.", "These runs were for 5 cuts of its faces together."]}}